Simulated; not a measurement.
{"formula": "Ba3V2O8", "space_group": "R-3m", "property": "the optical frequencies, with the atoms that move in each", "method": {"name": "lattice dynamics at Γ, starting from the crystal as relaxed in rVV10", "program": "VASP 6.6.1", "run_in": "rVV10", "as_run": ["VASP calculated the vibrations at Γ from displacements in rVV10, for the relaxed crystal."], "in_general": "The harmonic frequencies at the zone centre of the primitive cell are calculated in the ground state's own method and magnetic order, for a metal or an insulator. They leave out the longitudinal shift, anharmonicity and the rest of the zone, so they can't show that a crystal is stable. Against 15 or more crystals' measurements, r²SCAN's and HSE06's highest frequency was typically 2 or 3% off, more if soft. Our DFT code gives the force constants, or VASP the forces on displaced atoms, from which our own scripts take them. The scripts impose the crystal's symmetry and the acoustic sum rule, and find the modes."}, "notes": ["VASP calculated the vibrations at Γ from displacements in rVV10, for the relaxed crystal."], "values": {"lowest_optical_vibration_at_Γ_in_cm⁻¹": 39, "highest_vibration_at_Γ_without_the_longitudinal_shift_in_cm⁻¹": 833}, "structure": {"cell": {"a": 5.822, "c": 21.459}, "sites": [["Ba", "3a", 0, 0, 0], ["Ba", "6c", 0, 0, 0.2051], ["V", "6c", 0, 0, 0.4072], ["O", "6c", 0, 0, 0.327], ["O", "18h", 0.1621, 0.8379, 0.5655]], "relaxed_in": "rVV10", "starting_structure": "a measured one from the Crystallography Open Database"}, "notes_on_the_results": {"notes": ["Optical vibrations at Γ in cm⁻¹, each with the element that has the largest share of its kinetic energy: 39 (×2, 63% Ba), 87 (100% O), 104 (×2, 94% Ba), 104 (×2, 54% Ba), 107 (91% Ba), 112 (100% O), 129 (×2, 58% O), 136 (99% Ba), 163 (×2, 96% O), 163 (×2, 75% O), 166 (37% Ba), 184 (49% V), 315 (×2, 100% O), 333 (×2, 87% O), 345 (×2, 84% O), 364 (78% O), 365 (×2, 78% O), 405 (90% O), 763 (×2, 65% O), 767 (×2, 64% O), 791 (75% O), 812 (65% O), 822 (100% O), 833 (93% O). In a polar crystal these are the transverse frequencies.", "Each element's frequency in cm⁻¹, if one of its atoms moved in every primitive cell, all in step, with the other atoms held, as a root mean square over sites and directions: Ba 101, V 496 and O 454. The root mean square of all the frequencies at Γ, with the three acoustic ones as zero, is 409 cm⁻¹."]}, "run_times": {"this_calculation": ["VASP, rVV10 forces in one displaced cell for Γ phonons, 12 runs (13 atoms, 50 k-points): 1.8 to 4.0 min each on 16 vCPUs (AMD EPYC), summing to 29 min."]}}